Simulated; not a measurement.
{"formula": "BiAlO3", "space_group": "Pnma", "property": "lattice thermal conductivity", "of": {"temperature_K": 300}, "method": {"name": "harmonic phonons by finite displacements in r²SCAN", "program": "Our DFT code for the forces and phonopy 4.13 for the interpolation, with our own scripts for the force constants and sums", "known_error": "In our tests of r²SCAN, 11 of 136 crystals with a measured structure had an imaginary mode, and in 7 crystals whose lowest mode was at 20i to 73i cm⁻¹, VASP's lay within 9 cm⁻¹ of it."}, "notes": ["Wavevectors q are in the reciprocal axes of the conventional cell.", "The vibrations are calculated without spin–orbit coupling, which can shift them with such heavy atoms.", "The remaining notes are on the crystal's structure and ground state.", "With spin–orbit coupling a gap in r²SCAN is usually too narrow, so it needn't be nearer the real one than the gap without."], "caution": "Some of these results are doubtful; see the notes after them.", "values": {"conductivity_W_per_m_K": null}, "structure": {"cell": {"a": 5.383, "b": 7.549, "c": 5.328}, "sites": [["Bi", "4c", 0.0397, 0.25, 0.494], ["Al", "4a", 0, 0, 0], ["O", "4c", 0.4845, 0.25, 0.563], ["O", "8d", 0.2192, 0.5329, 0.7188]], "relaxed_in": "r²SCAN", "starting_structure": "a calculated one from the Alexandria database"}, "ground_state": {"method": "r²SCAN", "program": "our DFT code", "energy_above_hull_meV_per_atom": 73, "magnetic_order": "none"}, "notes_on_the_results": {"notes": ["No conductivity was calculated, since the Boltzmann equation needs every phonon to be real.", "There are imaginary modes at 2 of the 8 wavevectors that were calculated. The lowest calculated mode is 50i cm⁻¹ at q = (0, 1/2, 1/2). It has 68% of its kinetic energy on Bi and 31% on O. O moves furthest. So the crystal would distort at 0 K, unless zero-point motion prevents it. Heat can make such a structure stable, which harmonic phonons can't show.", "The remaining notes are on the crystal's structure and ground state.", "Another structure of this formula, one built by analogy with a form of BiGaO₃, in space group Pcca, lies 27 meV per atom below the crystal.", "Another structure of this formula, a measured one (COD 4002369) in space group R3c, lies 20 meV per atom below the crystal.", "Without spin–orbit coupling, a wide gap in r²SCAN of an oxide of Bi is typically within about 10% of the measured edge of absorption."]}, "run_times": {"this_property": ["Our DFT code, r²SCAN single point, 21 runs (20 atoms, 64 k-points): 16 to 45 s each on 4 vCPUs (Intel Xeon), summing to 12 min.", "Our DFT code, r²SCAN single point, 60 runs (40 atoms, 32 k-points): 13 to 47 s each on 16 vCPUs, summing to 24 min.", "Our DFT code, r²SCAN DFPT permittivity and Born charges with their ground state (20 atoms, 54 k-points, further k-points of its own for the field's response): 27 s on 16 vCPUs (Intel Xeon).", "phonopy, phonon spectrum and thermal properties from given force constants (20 atoms): 10 s on 4 vCPUs (Intel Xeon).", "phonopy, phonon density of states from given force constants (20 atoms): 2 s on 4 vCPUs (Intel Xeon).", "Together these used 7.2 vCPU-hours."]}}